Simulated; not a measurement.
{"formula": "K2PdBr5", "space_group": "I4mm", "property": "magnetic ground state among collinear orders", "method": {"name": "r²SCAN+rVV10", "program": "dft", "known_error": "On insulators without a U in our tests, it told rightly whether a magnet has a net moment or is an antiferromagnet in 124 of 135, missed measured ordered moments by 0.4 μB on average, and gave an order to 9 of 22 that really have none. Its competing phases and elements may have used any of our builds. Put on one zero, their energies agreed within 0.13 meV per atom in nine of ten, but about one magnetic run in fifty ended in another state."}, "notes": ["The moments are spins alone, and a site's is that within a sphere whose radius is about 0.4 of its atom's shortest bond.", "A label such as Br1 counts that element's sites, in the structure's order.", "Without a U, the gap in r²SCAN+rVV10 of a compound with moments on an open d shell can be several times too narrow."], "caution": "Some of these results are doubtful; see the notes after them.", "structure": {"cell": {"a": 7.562, "c": 8.998}, "sites": [["K", "4b", 0, 0.5, 0], ["Pd", "2a", 0, 0, 0.2324], ["Br", "2a", 0, 0, 0.9492], ["Br", "8c", 0.2302, 0.2302, 0.2533]], "relaxed_in": "r²SCAN+rVV10", "starting_structure": "a calculated one from the Alexandria database"}, "values": {"magnetic_order": "antiferromagnetic", "kind_of_order_is_decided_in_this_method": true, "net_moment_μB_per_formula_unit": 0.0, "site_moments_μB": {"Pd": [0.39, -0.39], "Br1": [0.21, -0.21]}, "list_of_orders": [{"order": "the ground state's order (spins opposed in all of the Pd–Pd pairs at 6.99 Å)", "energy_meV_per_magnetic_atom": -13.6}, {"order": "spins opposed in half of the Pd–Pd pairs at 6.99 Å", "energy_meV_per_magnetic_atom": -8.1}, {"order": "parallel spins", "energy_meV_per_magnetic_atom": 0}, {"order": "no moments", "energy_meV_per_magnetic_atom": 86}]}, "ground_state": {"method": "r²SCAN+rVV10", "program": "dft", "energy_above_hull_meV_per_atom": 66}, "notes_on_the_results": {"notes": ["By their coarse meshes of k-points, the list's energies can be several meV off.", "Spins are opposed in all of the Pd–Pd pairs at 6.99 Å and in none at 7.56 Å. The spins form alternating (001) layers, 4.5 Å apart.", "This is the lowest state found from four collinear starts. The list's distances and energies, per Pd, are from rougher runs with fewer k-points, on the structure relaxed from parallel spins. With the full k-points, and relaxed only where that promised a gain, this state lies 13.4 meV per Pd below parallel spins. Relaxing this order promised next to no gain, so its structure is the one to which the parallel start relaxed."]}}